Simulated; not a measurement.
{"formula": "Y5Tc2O12", "space_group": "C2/m", "property": "orbital make-up of the electronic states", "method": {"name": "r²SCAN, with Löwdin's projections of the states", "program": "our DFT code", "known_error": "In our tests on 61 crystals, our DFT code and VASP agreed within 0.05 eV on a centre and 1 point on a share nine times in ten, but another choice of orbitals often changes a share by 10 to 60% of itself, and typically moves a centre by 0.1 eV, or by 0.3 for an early metal's d and 0.7 for a metal's p."}, "notes": ["Our DFT code projects the states on free atoms' orbitals, made orthogonal by Löwdin's method, and our own script averages over energy, so counts and shares are approximate.", "A shell's centre is the mean energy of the middle 80% of its filled states, over all its element's atoms, and its marks are the means around their 10% and 90% points. Its count includes its share of the bonds, so a formally empty shell has one too.", "What a shell has below the lowest energy that is counted, as in the 2s bands of N, O and F, is left out, so its count can be short.", "Energies are from the valence-band top, and states are counted down to −12 eV. A shell may have gaps between its marks, so its centre is a mean and needn't be a level. Weight in a distant band can pull a mark far out, and the centre too.", "The shares of the highest filled and the lowest empty state are means over any states that are degenerate with them. Those within 0.3 eV can differ, since a flatter band nearby can outweigh that state.", "The rest of the states lies in shells that aren't named, such as most elements' outer s, or in no orbital, as between the atoms. Most metals' empty p shells aren't projected on, so their neighbours' counts and shares take in part of that weight.", "The d shell of Y is wide enough to take in part of the neighbours' states, so its weight in the filled states can be too high.", "The remaining notes are on the crystal's structure and ground state.", "r²SCAN can choose the wrong magnetic order, or give one to a crystal that really has none."], "caution": "The crystal's structure or ground state is in some doubt; see the notes after the results.", "structure": {"cell": {"a": 12.355, "b": 5.666, "c": 7.435, "beta": 107.78}, "sites": [["Y", "2a", 0, 0, 0], ["Y", "4i", 0.304, 0, 0.1417], ["Y", "4i", 0.3133, 0, 0.6728], ["Tc", "4h", 0, 0.2212, 0.5], ["O", "4i", 0.0004, 0, 0.2984], ["O", "4i", 0.4989, 0, 0.3227], ["O", "8j", 0.1539, 0.2516, 0.0744], ["O", "8j", 0.164, 0.2521, 0.583]], "relaxed_in": "r²SCAN", "starting_structure": "a calculated one from the Open Quantum Materials Database"}, "values": {"filled_shells": {"Y 4d": {"electrons_per_atom": 1.2, "centre_eV": -3.59, "lower_mark_eV": -5.8, "upper_mark_eV": -2.1}, "Tc 4d": {"electrons_per_atom": 4.7, "centre_eV": -4.33, "lower_mark_eV": -6.8, "upper_mark_eV": -0.3}, "O 2p": {"electrons_per_atom": 4.9, "centre_eV": -3.43, "lower_mark_eV": -6.0, "upper_mark_eV": -1.8}}, "shares_within_0.3_eV_of_the_valence_band_top_percent": {"Tc 4d": 53, "O 2p": 41, "Y 4d": 4, "the rest": 2}, "shares_within_0.3_eV_of_the_conduction_band_bottom_percent": {"Tc 4d": 58, "O 2p": 37, "Y 4d": 2, "the rest": 3}, "shares_of_the_highest_filled_state_percent": {"Tc 4d": 54, "O 2p": 42, "Y 4d": 2, "the rest": 2}, "shares_of_the_lowest_empty_state_percent": {"Tc 4d": 59, "O 2p": 36, "Y 4d": 2, "the rest": 3}}, "ground_state": {"method": "r²SCAN", "program": "our DFT code", "energy_above_hull_meV_per_atom": 0, "magnetic_order": "antiferromagnetic"}, "notes_on_the_results": {"notes": ["The remaining notes are on the crystal's structure and ground state.", "Without a U, the gap in r²SCAN of a compound with moments on an open d shell can be several times too narrow."]}, "run_times": {"this_property": ["Our DFT code, r²SCAN single point with density of states (38 atoms, 60 k-points, 432-point k-mesh for the density of states, spin-polarised): 6.0 min on 16 vCPUs (Intel Xeon)."]}}